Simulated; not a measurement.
{"formula": "C4H12AlN", "space_group": "P2_1/c", "property": "band gap", "method": {"name": "HSE06, without phonons or spin–orbit coupling, but for the values that name the coupling", "program": "dft", "known_error": "In our tests on crystals of molecules or rare-gas atoms, HSE06's gap was 2 to 4.6 eV narrower than our G₀W₀'s and 3.8 narrower than one measured band gap, though 0.3 above one edge of absorption."}, "notes": ["HSE06's band edges were sought on its k-mesh, at points where the ground state's bands lie at or near their edges, and where its own levels pointed to a narrower gap. So a place that symmetry doesn't fix is usually taken from those bands, and is only rough.", "Coordinates of k are in the reciprocal axes of the conventional cell."], "structure": {"cell": {"a": 7.145, "b": 12.754, "c": 6.946, "beta": 86.08}, "sites": [["N", "4e", 0.134, 0.0052, 0.1347], ["H", "4e", 0.0405, 0.6301, 0.7839], ["H", "4e", 0.0998, 0.6871, 0.415], ["H", "4e", 0.1373, 0.1877, 0.3518], ["H", "4e", 0.1247, 0.5322, 0.9334], ["H", "4e", 0.266, 0.5152, 0.2283], ["H", "4e", 0.2556, 0.1408, 0.0116], ["H", "4e", 0.3395, 0.6835, 0.9057], ["H", "4e", 0.3779, 0.2163, 0.3005], ["H", "4e", 0.3119, 0.1056, 0.4413], ["H", "4e", 0.369, 0.6674, 0.653], ["H", "4e", 0.4188, 0.0547, 0.1036], ["H", "4e", 0.4549, 0.571, 0.8086], ["Al", "4e", 0.1167, 0.5636, 0.3851], ["C", "4e", 0.1513, 0.5715, 0.7944], ["C", "4e", 0.2756, 0.1528, 0.3181], ["C", "4e", 0.2792, 0.0891, 0.1332], ["C", "4e", 0.3404, 0.6258, 0.7897]], "relaxed_in": "r²SCAN+rVV10", "starting_structure": "a measured one from the Crystallography Open Database"}, "values": {"band_gap_eV": 6.5, "gap_type": "indirect", "valence_top_at": "Γ", "conduction_bottom_at": "near k = (0.29, 0, 0.32)", "least_direct_gap_eV": 6.68, "least_direct_gap_at": "near k = (0.17, 0.06, 0.17)", "band_gap_with_spin_orbit_eV": 6.5}, "ground_state": {"method": "r²SCAN+rVV10", "program": "dft", "energy_above_hull_meV_per_atom": 216, "band_gap_eV": 5.56, "magnetic_order": "none"}, "notes_on_the_results": {"notes": ["Spin–orbit coupling doesn't change the gap in r²SCAN on this structure, and so is taken not to change HSE06's.", "The remaining notes are on the crystal's structure and ground state.", "Its volume ends 10% smaller than in the measured structure from which it began. The calculation leaves out thermal and zero-point expansion."]}, "run_times": {"this_property": ["HSE06 single point with band energies (72 atoms, 8 k-points, bands at 6 k-points): 37 s on 16 vCPUs (Intel Xeon).", "r²SCAN single point, 2 runs (72 atoms): 6 s (16 k-points) and 11 s (64 k-points) on 16 vCPUs (AMD EPYC).", "r²SCAN single point with band energies, 3 runs (72 atoms, 16 k-points): from 10 s (bands at 10 k-points) to 16 s (bands at 69 k-points) on 16 vCPUs (AMD EPYC), summing to 37 s.", "r²SCAN+SOC single point with band energies (72 atoms, 16 k-points, with a search for the band edges over many further k-points): 25 s on 16 vCPUs (AMD EPYC).", "Together these used 31 vCPU-minutes.", "Of these, the runs added for a study of the band edges with spin–orbit coupling (methods run: r²SCAN, r²SCAN+SOC) used 21 vCPU-minutes.", "A calculation may also rest on runs that weren't added for it."]}}